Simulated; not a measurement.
{"conductor": "Ru (hcp)", "grain_boundary": "asymmetric 77° boundary (9 -5 -4 -3)/(-3 8 -5 -7)", "guest": "O", "series": ["One O atom in each repeat of the asymmetric 77° boundary (9 -5 -4 -3)/(-3 8 -5 -7) of Ru (hcp)"], "method_of_the_energies": "Plane-wave PAW DFT in our DFT code, at 0 K, without vibrations or spin–orbit coupling. The periodic cell has 204 atoms, and two boundaries about 15 Å apart, which an inversion makes alike. r²SCAN relaxed its atoms (to 0.015 eV/Å, on a coarser mesh, and without the program's test for saddles) and its third vector. The energies are single points on a mesh of 24 k-points in the whole zone, in a single layer along the normal, with a Gaussian smearing of 0.15 eV extrapolated to none, and with the search for lower electronic states on. Those in PBEsol and RPBE are on r²SCAN's structures, scaled evenly to each method's own bulk volume. The plane waves fade out smoothly around 540 eV in r²SCAN, 510 eV in PBEsol and 510 eV in RPBE. The segregation energy is the cost of moving the guest to the boundary from the perfect crystal, so a negative one favours the boundary. In the perfect crystal the guest has the lowest of 3 forms that r²SCAN relaxed, in holes that a learned potential proposed or in an atom's place. That cell is fixed, and has 144 sites and 66 k-points. Any of the host's atoms that are gained or lost count at the bulk's energy. The clean boundary has the same cutoffs and k-points.", "method_of_the_resistance": "Landauer transmission at zero bias between two semi-infinite perfect crystals, from plane-wave PAW DFT in our DFT code, in r²SCAN, PBEsol and LAK (the meta-GGA of Lebeda, Aschebrock and Kümmel), all on one structure. The junction's potential comes from a slab of 306 atoms, with about 15 Å or more of each crystal, k-points that span 38 Å or more, a Gaussian smearing of 0.1 eV and no search for lower electronic states. Each crystal's potential comes from a bulk run of its own. The plane waves fade out smoothly around 540 eV in r²SCAN, 510 eV in PBEsol and 570 eV in LAK. The conductance per area, G, is averaged over the electrons' energies at 300 K, with the atoms at rest, and is summed over 62 inequivalent k-points in r²SCAN, on a fixed mesh of 12×10. With G₁ and G₂ the perfect crystals' ballistic conductances, the specific resistance is 1/G − (1/G₁ + 1/G₂)/2, a formula that takes the arriving electrons' directions to be randomised. 1 fΩ m² is 10⁻¹⁵ Ω m². The junction is one boundary of the periodic cell, cut midway to the next on each side, and not relaxed again. The program's second, refined self-consistent run was left out.", "structure_found_by": "The clean boundary is the lowest that r²SCAN relaxed after a search on learned potentials. The learned potential PET-MAD relaxed one O atom in each of 128 of the boundary's holes, which gave 116 unlike sites that lie within 4 Å of its plane and beside a disturbed atom. This series takes that potential's three lowest, and others spread evenly over its ranks. This one was number 85 from the lowest, and r²SCAN relaxed it, with no annealing. The guests repeat with the cell.", "tests": "For three lone O and C atoms at such boundaries in Ru and Cu, finer meshes at the boundary changed the segregation energy by at most 0.025 eV (2.5%). A finer sum over k-points, with 15 Å of each crystal in place of 11, changed the added resistance by at most 3% of itself. Thicker grains weren't tested with a guest. Without one, grains about 1.7 times as thick changed the resistance by 7% in MoSi2, by 4% in Cu and by under 2% in seven other conductors. On 15 ordered grain boundaries in 11 conductors, 25 Å of each crystal in the slab changed the resistance by at most 0.5%. As a second code, SIESTA with TBtrans repeated 21 of our smaller general boundaries and faults in PBEsol, on the same structures and by the same formula. Of those, 9 had guests, and all were drawn at random. Our DFT code's whole resistance differed from SIESTA's by a median 0.9%, and by at most 19%.", "lab_check": "We found no usable measurement of what a known amount of an impurity adds to a boundary's resistance. On elemental metals' clean boundaries this method missed its lab check, as in earlier studies, since real polycrystals resisted up to several times as much. These energies haven't been compared with measurements.", "geometry": {"chosen": "At random, from the boundaries with unlike planes on the two sides that fit a small periodic cell, are turned by over 15° and lie over 10° from a symmetric one. It stands for a general boundary, but isn't a draw from a real film's.", "lower grain": {"plane": "(9 -5 -4 -3)", "along_x": "[-1 -4 5 -3]"}, "upper grain": {"plane": "(-3 8 -5 -7)", "along_x": "[-4 -1 5 -3]"}, "disorientation_deg": 77, "that_smallest_equivalent_rotation's_axis_from_the_boundary's_normal_deg": 36, "largest_strain_of_either_grain_in_the_plane_percent": 0.14, "r²SCAN_lattice_constants_A": [2.704, 2.704, 4.262]}, "doubts": ["Some of these results are doubtful; see the notes after them."], "guests_per_nm2": 1.09, "segregation_energy_eV": {"r²SCAN": -0.42, "PBEsol": -0.45, "RPBE": -0.39}, "resistance": {"r²SCAN": {"specific_resistance_fOhm_m2": 0.833, "conductance_per_fOhm_m2": 0.6846, "perfect_crystal's_ballistic_conductance_per_fOhm_m2": {"lower grain": 1.53, "upper grain": 1.66}, "percent_of_channels_reflected": {"lower grain": 55.3, "upper grain": 58.7}, "percent_that_must_reflect_for_want_of_a_channel_at_the_same_wavevector_of_this_cell": {"lower grain": 1.0, "upper grain": 8.0}, "change_in_the_resistance_on_every_other_k_point_percent": -0.5}, "PBEsol": {"specific_resistance_fOhm_m2": 0.838, "conductance_per_fOhm_m2": 0.6808, "perfect_crystal's_ballistic_conductance_per_fOhm_m2": {"lower grain": 1.53, "upper grain": 1.65}, "percent_of_channels_reflected": {"lower grain": 55.4, "upper grain": 58.7}, "percent_that_must_reflect_for_want_of_a_channel_at_the_same_wavevector_of_this_cell": {"lower grain": 1.0, "upper grain": 8.0}, "change_in_the_resistance_on_every_other_k_point_percent": -0.5}, "LAK": {"specific_resistance_fOhm_m2": 0.839, "conductance_per_fOhm_m2": 0.6818, "perfect_crystal's_ballistic_conductance_per_fOhm_m2": {"lower grain": 1.53, "upper grain": 1.66}, "percent_of_channels_reflected": {"lower grain": 55.5, "upper grain": 58.9}, "percent_that_must_reflect_for_want_of_a_channel_at_the_same_wavevector_of_this_cell": {"lower grain": 1.0, "upper grain": 9.0}, "change_in_the_resistance_on_every_other_k_point_percent": -0.4}}, "its_range_across_methods_as_percent_of_their_mean": 0.8, "resistivity_that_one_such_boundary_across_a_line_every_10_nm_would_add_uOhm_cm": {"r²SCAN": 8.33, "PBEsol": 8.38, "LAK": 8.39}, "the_clean_boundary": {"r²SCAN_energy_J_m2": 1.85, "specific_resistance_fOhm_m2": {"r²SCAN": 0.704, "PBEsol": 0.706, "LAK": 0.713}}, "added_resistance": {"fOhm_m2": {"r²SCAN": 0.129, "PBEsol": 0.132, "LAK": 0.127}, "as_percent_of_the_clean": {"r²SCAN": 18.3, "PBEsol": 18.6, "LAK": 17.8}, "agreement": "Every method has the resistance rise.", "fOhm_m2_on_every_other_k_point": {"r²SCAN": 0.132, "PBEsol": 0.134, "LAK": 0.13}}, "the_boundary": {"about": "In r²SCAN, against the perfect crystal with as many atoms. An atom is disturbed if its dozen or so nearest neighbours lie, as a root mean square, over 0.26 Å from their places on either side. Those counts, the distances and the holes are of the host's atoms alone. A guest's neighbours reach to 1.25 times its shortest bond to another element, allowing for the atoms' sizes.", "guests": [{"height_over_the_boundary's_plane_A": -3.2, "neighbours_A": [["Ru", 1.91], ["Ru", 1.92], ["Ru", 1.93], ["Ru", 1.94]], "Voronoi_volume_A3": 10.1, "Bader_charge_e": -0.97}], "the_guest_in_the_bulk": {"sort": "an added atom", "neighbours_A": [["Ru", 1.88], ["Ru", 1.91], ["Ru", 1.91], ["Ru", 1.91]], "Voronoi_volume_A3": 9.9, "Bader_charge_e": -0.98}, "farthest_that_a_host_atom_moved_A": 0.41, "with_the_guests": {"repeat's_area_A2": 92.0, "excess_volume_A3_per_A2": 0.3, "disturbed_atoms_per_nm2": 35.9, "thickness_of_their_layer_A": 8.0, "change_in_pairs_within_3.24_A_per_nm2": {"Ru–Ru": -17.4}, "shortest_distances_A": {"Ru–Ru": {"here": 2.31, "in_the_bulk": 2.64}}, "roomiest_hole's_distance_to_its_atoms_A": {"here": 2.11, "in_the_bulk": 1.89}}, "clean": {"repeat's_area_A2": 92.0, "excess_volume_A3_per_A2": 0.25, "disturbed_atoms_per_nm2": 32.6, "thickness_of_their_layer_A": 5.1, "change_in_pairs_within_3.24_A_per_nm2": {"Ru–Ru": -18.5}, "shortest_distances_A": {"Ru–Ru": {"here": 2.28, "in_the_bulk": 2.64}}, "roomiest_hole's_distance_to_its_atoms_A": {"here": 2.13, "in_the_bulk": 1.89}}}, "structure": {"repeat_in_the_plane_A": [[8.3278, 0.0, 0.0], [-1.3171, 11.0508, 0.0]], "lower_crystal": {"fills_the_heights_below_A": 0.0, "vectors_A": [[8.3278, 0.0, 0.0], [-1.3171, 11.0508, 0.0], [3.945, -2.4985, 0.2934]], "atoms_A": [["Ru", 7.779, 4.22, -0.171], ["Ru", 7.121, 1.834, 0.758]]}, "atoms_between_A": [["Ru", -0.761, 6.828, 0.13], ["Ru", 3.413, 1.711, 0.151], ["Ru", 6.011, 10.285, 0.391], ["Ru", 3.19, 4.324, 0.471], ["Ru", 1.65, 7.788, 0.696], ["Ru", 7.126, 1.833, 0.773], ["Ru", 5.601, 5.283, 0.988], ["Ru", 1.44, 10.405, 1.077], ["Ru", 1.212, 2.777, 1.317], ["Ru", 5.328, 7.901, 1.33], ["Ru", 5.182, 0.28, 1.588], ["Ru", 0.994, 5.364, 1.616], ["Ru", -0.651, 8.824, 1.726], ["Ru", 4.965, 2.888, 1.946], ["Ru", 3.391, 6.339, 2.177], ["Ru", 0.576, 0.416, 2.262], ["Ru", 7.364, 3.829, 2.523], ["Ru", 3.165, 8.983, 2.56], ["Ru", 7.075, 6.454, 2.771], ["Ru", 3.002, 1.436, 2.773], ["Ru", 5.615, 9.894, 3.077], ["Ru", 2.733, 3.951, 3.086], ["Ru", 1.242, 7.243, 3.314], ["Ru", 6.735, 1.456, 3.436], ["O", 0.121, 8.808, 3.505], ["Ru", 5.126, 4.875, 3.65], ["Ru", 1.13, 10.383, 3.887], ["Ru", 4.91, 7.499, 3.977], ["Ru", 0.808, 2.359, 4.031], ["Ru", 4.78, -0.012, 4.286], ["Ru", 0.582, 4.949, 4.325], ["Ru", 4.561, 2.534, 4.675], ["Ru", 2.922, 6.001, 4.775], ["Ru", 7.137, 8.42, 4.851], ["Ru", 2.692, 8.617, 5.128], ["Ru", 0.245, 0.059, 5.158], ["Ru", 6.931, 3.428, 5.176], ["Ru", 6.719, 5.959, 5.266], ["Ru", 5.011, 9.555, 5.549], ["Ru", 2.351, 3.628, 5.669], ["Ru", 2.635, 1.074, 5.734], ["Ru", 0.73, 7.022, 5.941], ["Ru", 6.355, 1.104, 6.079], ["Ru", 4.784, 4.579, 6.36], ["Ru", 0.727, 9.68, 6.445], ["Ru", 4.204, 7.125, 6.612], ["Ru", 0.504, 2.13, 6.787], ["Ru", 0.103, 4.7, 7.029], ["Ru", 3.196, 10.646, 7.082], ["Ru", 4.406, 2.217, 7.552], ["Ru", 6.527, 6.428, 7.558], ["Ru", 5.962, 8.954, 7.571], ["Ru", 1.988, 6.559, 8.01], ["Ru", 2.531, 3.985, 8.017], ["Ru", -0.779, 10.878, 8.176], ["Ru", -0.059, 8.206, 8.299], ["Ru", 6.875, 1.498, 8.485], ["Ru", 6.271, 4.037, 8.501], ["Ru", 3.694, 8.392, 8.784], ["Ru", 4.298, 5.79, 8.809], ["Ru", 2.318, 1.604, 9.02], ["Ru", 1.644, 10.084, 9.022], ["Ru", 0.312, 3.311, 9.312], ["Ru", -0.273, 5.87, 9.469], ["Ru", 5.413, 10.228, 9.688], ["Ru", 6.067, 7.66, 9.784], ["Ru", 4.703, 0.887, 9.883], ["Ru", 4.094, 3.431, 9.984], ["Ru", 2.122, 5.21, 10.293], ["Ru", 1.472, 7.781, 10.307], ["Ru", -0.53, 9.505, 10.569], ["Ru", 0.132, 1.005, 10.573], ["Ru", 6.488, 2.748, 10.822], ["Ru", 5.843, 5.284, 10.881], ["Ru", 3.864, 7.056, 11.139], ["Ru", 3.204, 9.638, 11.169], ["Ru", 2.539, 0.306, 11.363], ["Ru", 1.888, 2.84, 11.416], ["Ru", -0.077, 4.599, 11.727], ["Ru", -0.723, 7.179, 11.798], ["Ru", 5.606, 8.936, 12.024], ["Ru", 6.266, 0.433, 12.05], ["Ru", 4.298, 2.161, 12.265], ["Ru", 3.647, 4.723, 12.352], ["Ru", 1.677, 6.47, 12.612], ["Ru", 1.015, 9.043, 12.646], ["Ru", -0.971, 10.792, 12.882], ["Ru", 8.029, 2.277, 12.927], ["Ru", 6.057, 4.017, 13.176], ["Ru", 5.394, 6.586, 13.228], ["Ru", 3.417, 8.338, 13.473], ["Ru", 2.76, 10.89, 13.501], ["Ru", 2.108, 1.585, 13.747], ["Ru", 1.454, 4.133, 13.808], ["Ru", -0.525, 5.884, 14.065], ["Ru", 7.142, 8.454, 14.117], ["Ru", 5.17, 10.196, 14.361], ["Ru", 5.826, 1.696, 14.391], ["Ru", 3.861, 3.435, 14.641], ["Ru", 3.202, 6.003, 14.694], ["Ru", 1.223, 7.757, 14.939], ["Ru", 0.567, 10.313, 14.984]], "upper_crystal": {"fills_the_heights_above_A": 15.107, "vectors_A": [[-8.3278, 0.0, 0.0], [1.3171, -11.0508, 0.0], [-2.6312, 4.303, 0.2932]], "atoms_A": [["Ru", 0.568, 10.306, 14.985], ["Ru", -0.962, 10.778, 12.883]]}}, "notes_on_the_results": {"doubts": ["Atoms in the middle between the two boundaries lie up to 0.2 Å from the crystal's sites, so the junction is strained where it meets the perfect crystals, and a longer cell may give other values."]}, "run_times": ["relaxations of the guest in the boundary's holes, on the learned potential PET-MAD (204 atoms): 318 s on 32 vCPUs (Intel Xeon).", "r²SCAN relaxation of the boundary with its guest, in our DFT code (204 atoms): 24 s on one H200.", "r²SCAN single points of the grains' perfect crystals, in our DFT code, 2 runs (2 atoms): 6 to 12 s each on one H200.", "r²SCAN relaxation of the clean boundary, in our DFT code (202 atoms): 14 s on one H200.", "relaxations of the guest in the perfect crystal's holes, on the learned potential PET-MAD (145 atoms): 95 s on 16 vCPUs (Intel Xeon).", "r²SCAN relaxation of the guest in the perfect crystal, in our DFT code, 3 runs (144 to 145 atoms): 184 to 344 s each on 16 vCPUs (AMD EPYC).", "r²SCAN single point of the perfect supercell, in our DFT code (144 atoms): 56 s on 16 vCPUs (AMD EPYC).", "r²SCAN single point of the guest in the perfect crystal, in our DFT code (145 atoms): 90 s on one H200.", "r²SCAN single point of the perfect supercell, in our DFT code (144 atoms): 72 s on one H200.", "PBEsol relaxation of the bulk, in our DFT code (2 atoms): 8 s on 16 vCPUs (AMD EPYC).", "PBEsol single point of the guest in the perfect crystal, in our DFT code (145 atoms): 56 s on one H200.", "PBEsol single point of the perfect supercell, in our DFT code (144 atoms): 40 s on one H200.", "RPBE relaxation of the bulk, in our DFT code (2 atoms): 9 s on 16 vCPUs (AMD EPYC).", "RPBE single point of the guest in the perfect crystal, in our DFT code (145 atoms): 57 s on one H200.", "RPBE single point of the perfect supercell, in our DFT code (144 atoms): 44 s on one H200.", "r²SCAN single point of the bicrystal with its guests, in our DFT code (204 atoms): 90 s on one H200.", "PBEsol single point of the bicrystal with its guests, in our DFT code (204 atoms): 41 s on one H200.", "PBEsol single points of the grains' perfect crystals, in our DFT code (2 atoms): 9 s on one H200.", "RPBE single point of the bicrystal with its guests, in our DFT code (204 atoms): 48 s on one H200.", "RPBE single points of the grains' perfect crystals, in our DFT code (2 atoms): 10 s on one H200.", "r²SCAN single point of the bicrystal, in our DFT code (202 atoms): 90 s on one H100.", "PBEsol single point of the bicrystal, in our DFT code (202 atoms): 56 s on one H200.", "RPBE single point of the bicrystal, in our DFT code (202 atoms): 45 s on one H200.", "r²SCAN transmission in our DFT code, 2 runs (305 to 306 atoms): 255 to 259 s each on one H200.", "PBEsol transmission in our DFT code, 2 runs (305 to 306 atoms): 231 to 240 s each on one H200.", "LAK transmission in our DFT code, 2 runs (305 to 306 atoms): 286 to 287 s each on one H200.", "r²SCAN relaxation of the boundary with its guests taken out again, in our DFT code (202 atoms): 19 s on one H200."]}